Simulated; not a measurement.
{"material": "amorphous Hf₅₈Ta₃₃Zr₉ oxide", "family": "optical oxide films and glasses", "design": {"base": "Hf", "second": "Ta", "second_percent": 33, "third": "Zr", "third_percent": 9, "fourth": null, "fourth_percent": 0}, "nominal_atomic_percent": {"Hf": 18.33, "O": 68.4, "Ta": 10.43, "Zr": 2.84}, "method": "One cell of this glass, which learned potentials quenched from the melt and DFT then relaxed. One cell's values scatter about the glass's. Springs kept the hot anions from pairing. So fast a quench leaves more disorder than a real glass has, and the composition may really crystallise or unmix. VASP then calculated the cells in r²SCAN+rVV10 at one k-point, without spin. A cell counts as relaxed if no force is over 0.15 eV/Å. A learned potential proposes how the ions follow a strain or a field, and directions in which it slides are pinned. That can leave one cell's modulus a fifth too high. The moduli are Voigt's averages, an upper bound. Neighbours are counted within 1.32 times the cation's usual distance to its three nearest anions, and their means are over the cations. The mean bond length averages each kind of bond's median. The formation energy is from the elements' crystals and molecules, whose runs had their own cutoff and k-meshes, with no correction. The electrons' responses are plain r²SCAN's. The spectrum is of independent electrons on a finer mesh, with the empty bands raised by HSE06's shift. Tauc's line is fitted where α is 30,000 to 200,000 per cm, and no gap is given where it ends well below the cells' lowest transitions. The index is at 633 nm, from ε∞ in a finite field, with that spectrum's dispersion.", "check_against_measurements": {"summary": "Against measurements on dense films and bulk glasses of oxides and oxynitrides, this method's mean error, and its root-mean-square error in a change, were: density 1% low and 5% (45 cases); Young's modulus 18% low and 21% (29 cases); index 1% high and 3% (34 cases); dielectric constant κ 3% low and 37% (76 cases); Tauc gap 13% low and 23% (31 cases, and 1 with no value). Over amorphous materials of all sorts, they were 1% high and 2% for 50 bond lengths, and 1% high and 13% for 53 coordination numbers. No formation energy or thermal conductivity was compared.", "properties": {"density": {"bar": "met", "least_change_taken_as_resolved": "12%"}, "Young's modulus": {"bar": "missed, with an error in a change of 21% (23% among films), against a bar of 11% and 64% for predicting no change", "least_change_taken_as_resolved": "26%"}, "refractive index": {"bar": "missed, with an error in a change of 4.1% among films, against a bar of 3.5% and 19% for predicting no change", "least_change_taken_as_resolved": "7%"}, "dielectric constant κ": {"bar": "missed, with an error in a change of 37% (45% among films), against a bar of 15% and 90% for predicting no change", "least_change_taken_as_resolved": "57%"}, "Tauc gap": {"bar": "missed, with an error in a change of 23%, against a bar of 9% and 39% for predicting no change", "least_change_taken_as_resolved": "26%"}, "mean bond length": {"bar": "missed, with an error in a change of 2.7% among films, against a bar of 2% and 22% for predicting no change", "least_change_taken_as_resolved": "4%"}, "mean coordination number": {"bar": "missed, with an error in a change of 13% (15% among films), against a bar of 10% and 69% for predicting no change", "least_change_taken_as_resolved": "17%"}}}, "atoms_in_the_cell": {"Hf": 18, "O": 67, "Ta": 10, "Zr": 3}, "density_g_per_cm3": 8.84, "youngs_modulus_gpa": 126.699, "mean_coordination": 6.323, "mean_bond_length_angstrom": 2.075, "formation_energy_ev_per_atom": -3.477, "static_dielectric_constant": 19.663, "refractive_index": 2.145, "tauc_gap_ev": 4.737, "bulk_modulus_gpa": 104.957, "shear_modulus_gpa": 48.775, "electronic_dielectric_constant": 4.445, "hse06_gap_between_levels_at_gamma_ev": 4.481, "failures": [], "structure_from_the_learned_potential": {"cubic_cell_side_angstrom": 10.683, "positions_angstrom": {"Hf": [[1.179, 6.485, 5.101], [10.479, 4.253, 7.557], [8.551, 5.581, 5.432], [5.462, 9.816, 0.982], [8.189, 1.595, 2.611], [6.999, 4.54, 1.917], [9.568, 8.293, 7.029], [1.271, 10.635, 8.135], [2.542, 7.899, 2.433], [6.561, 4.826, 7.804], [0.233, 2.602, 4.149], [0.776, 9.738, 4.486], [8.661, 10.366, 9.88], [2.915, 2.784, 6.177], [2.84, 4.519, 2.258], [10.316, 3.106, 0.453], [9.156, 0.907, 6.408], [0.58, 10.435, 1.163]], "O": [[2.095, 10.022, 2.59], [8.827, 4.678, 0.875], [5.2, 7.758, 7.047], [6.541, 3.1, 8.75], [9.683, 0.527, 8.401], [5.705, 10.202, 7.661], [0.119, 10.156, 6.411], [1.475, 2.715, 10.352], [1.482, 8.401, 0.697], [2.488, 6.898, 6.596], [5.795, 10.346, 4.856], [7.67, 8.379, 3.946], [5.622, 7.771, 9.713], [10.166, 6.639, 10.292], [4.037, 4.494, 0.253], [1.684, 0.955, 4.657], [0.82, 6.802, 2.934], [10.253, 6.182, 6.784], [3.328, 2.602, 1.632], [8.496, 4.258, 6.877], [5.333, 7.375, 4.452], [8.498, 8.567, 8.91], [10.449, 7.985, 5.165], [4.369, 1.581, 9.581], [10.447, 4.924, 4.465], [9.653, 9.34, 0.55], [6.478, 5.125, 5.689], [1.641, 4.459, 6.508], [1.367, 5.556, 8.861], [2.92, 6.293, 1.179], [6.306, 5.944, 0.655], [9.492, 1.211, 0.722], [10.389, 2.622, 6.178], [3.001, 5.887, 3.904], [1.956, 1.594, 7.374], [3.161, 3.637, 8.351], [4.41, 0.293, 2.256], [4.477, 8.098, 1.473], [4.112, 1.913, 4.493], [6.824, 0.47, 9.961], [0.504, 8.482, 8.47], [4.763, 2.015, 6.88], [6.995, 2.271, 4.143], [2.171, 3.307, 3.93], [4.075, 4.7, 6.203], [9.49, 1.046, 4.352], [0.903, 4.428, 1.583], [8.836, 7.096, 1.797], [8.268, 9.721, 6.312], [2.892, 9.58, 7.701], [4.839, 5.539, 8.706], [5.123, 4.708, 3.008], [7.703, 5.841, 8.922], [2.185, 8.345, 4.434], [9.923, 3.515, 9.262], [4.343, 9.884, 10.078], [1.288, 0.105, 10.083], [7.218, 1.468, 6.769], [3.146, 7.237, 9.27], [8.049, 5.244, 3.473], [7.327, 10.528, 2.239], [7.92, 7.217, 6.378], [7.224, 8.693, 0.735], [1.011, 1.528, 2.241], [6.968, 2.666, 1.509], [10.148, 9.639, 2.94], [9.616, 3.123, 2.678]], "Ta": [[5.829, 1.416, 5.284], [3.248, 2.976, 10.108], [8.438, 8.872, 2.384], [4.592, 6.522, 10.669], [4.481, 8.91, 8.414], [3.03, 5.605, 7.796], [5.908, 1.358, 8.5], [4.875, 5.64, 4.65], [1.091, 7.336, 9.807], [2.919, 1.249, 2.969]], "Zr": [[8.122, 7.06, 10.378], [10.001, 5.497, 2.446], [6.501, 8.635, 5.757]]}}, "structure_relaxed_by_dft": {"cubic_cell_side_angstrom": 10.615, "positions_angstrom": {"Hf": [[1.167, 6.453, 5.062], [10.412, 4.235, 7.5], [8.5, 5.624, 5.347], [5.426, 9.758, 0.876], [8.15, 1.564, 2.603], [6.927, 4.477, 1.889], [9.531, 8.232, 7.046], [1.256, 10.565, 8.138], [2.553, 7.859, 2.441], [6.562, 4.822, 7.715], [0.23, 2.624, 4.121], [0.783, 9.706, 4.502], [8.579, 10.269, 9.881], [2.869, 2.735, 6.128], [2.8, 4.522, 2.194], [10.219, 3.072, 0.418], [9.111, 0.906, 6.404], [0.576, 10.363, 1.199]], "O": [[2.086, 9.981, 2.652], [8.741, 4.629, 0.837], [5.163, 7.639, 6.985], [6.496, 3.091, 8.69], [9.611, 0.498, 8.4], [5.675, 10.114, 7.588], [0.126, 10.091, 6.417], [1.439, 2.714, 10.238], [1.5, 8.429, 0.743], [2.505, 6.851, 6.523], [5.804, 10.282, 4.782], [7.675, 8.204, 3.991], [5.632, 7.765, 9.644], [10.139, 6.569, 10.349], [4.009, 4.492, 0.255], [1.705, 1.019, 4.684], [0.793, 6.787, 2.89], [10.212, 6.168, 6.743], [3.292, 2.593, 1.58], [8.45, 4.254, 6.76], [5.244, 7.397, 4.378], [8.478, 8.492, 8.885], [10.374, 7.951, 5.138], [4.32, 1.538, 9.513], [10.378, 4.891, 4.423], [9.6, 9.246, 0.594], [6.441, 5.161, 5.603], [1.631, 4.431, 6.45], [1.38, 5.496, 8.824], [2.767, 6.294, 1.04], [6.277, 5.902, 0.628], [9.405, 1.172, 0.732], [10.344, 2.605, 6.161], [2.962, 5.906, 3.8], [1.922, 1.602, 7.399], [3.188, 3.611, 8.272], [4.382, 0.284, 2.171], [4.458, 8.004, 1.441], [4.099, 1.912, 4.437], [6.706, 0.401, 9.935], [0.544, 8.385, 8.511], [4.709, 1.963, 6.836], [6.972, 2.306, 4.12], [2.167, 3.329, 3.869], [4.053, 4.65, 6.121], [9.443, 1.05, 4.348], [0.881, 4.388, 1.53], [8.728, 7.027, 1.793], [8.231, 9.66, 6.294], [2.859, 9.537, 7.56], [4.846, 5.507, 8.647], [5.063, 4.702, 2.955], [7.73, 5.759, 8.863], [2.173, 8.297, 4.432], [9.806, 3.453, 9.165], [4.192, 9.77, 9.983], [1.307, 0.146, 10.077], [7.173, 1.462, 6.744], [3.155, 7.207, 9.167], [7.99, 5.193, 3.419], [7.274, 10.423, 2.3], [7.863, 7.169, 6.443], [7.196, 8.659, 0.732], [0.993, 1.534, 2.256], [6.909, 2.595, 1.483], [10.078, 9.589, 2.967], [9.543, 3.104, 2.635]], "Ta": [[5.807, 1.413, 5.237], [3.222, 2.95, 10.038], [8.386, 8.797, 2.412], [4.568, 6.505, 10.587], [4.417, 8.835, 8.309], [3.036, 5.56, 7.737], [5.869, 1.354, 8.433], [4.824, 5.649, 4.602], [1.143, 7.236, 9.858], [2.915, 1.258, 2.939]], "Zr": [[8.067, 6.984, 10.329], [9.928, 5.46, 2.392], [6.473, 8.578, 5.736]]}}, "run_times": ["melt and quench on the learned potential PET-MAD-S 1.6 (with VASP's single points, to correct its pressure), 6 runs (98 to 102 atoms): 7,319 to 11,178 s each on 4 vCPUs (AMD EPYC).", "r²SCAN+rVV10 relaxation in VASP, 6 runs (98 to 102 atoms): 327 to 1,118 s each on 16 vCPUs (AMD EPYC, Intel Xeon).", "r²SCAN response to a field in VASP, 4 runs (98 atoms): 1,099 to 2,452 s each on 16 vCPUs (AMD EPYC, Intel Xeon).", "r²SCAN+rVV10 force constants in VASP, 4 runs (98 atoms): 456 to 979 s each on 16 vCPUs (AMD EPYC, Intel Xeon).", "r²SCAN+rVV10 elastic constants in VASP, 6 runs (98 to 102 atoms): 777 to 2,250 s each on 16 vCPUs (AMD EPYC, Intel Xeon).", "HSE06 levels in VASP, 4 runs (98 atoms): 357 to 445 s each on 16 vCPUs (AMD EPYC).", "r²SCAN optical spectrum in VASP, 4 runs (98 atoms): 498 to 1,123 s each on 16 vCPUs (AMD EPYC, Intel Xeon)."]}